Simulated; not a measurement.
{"property": "core-level binding energies and their shifts (XPS)", "surface": "bare In₀.₅Ga₀.₅As(110)", "species": "NF3 (nitrogen trifluoride), after a reaction on the surface. It is split into F2N (bonded to the surface's As) and F (bonded to the surface's Ga and In). Within the adsorbate 1 F–N bond opened. Within the slab 1 As–Ga bond opened.", "structure_from": "r²SCAN+rVV10 in our DFT code relaxed it, after a search with a learned potential. That search was for the whole adsorbate and met this product on the way, so other products may lie lower, and the barrier to it wasn't calculated. In that functional it lies at -2.39 eV from the clean slab and the free adsorbate.", "series": ["Core levels of the products of the adsorption of fluorinating gases on bare In₀.₅Ga₀.₅As(110), changing the gas", "Core levels of the products of the adsorption of the compounds MF3 on bare In₀.₅Ga₀.₅As(110), changing the central atom M", "Core levels of the products of the adsorption of NF3 on the bare (110) faces of zinc-blende semiconductors, changing the compound"], "slab": "The slab was cut from the bulk crystal, with 5 atomic layers and a bare, relaxed back. The lowest 2 are held. Here its cell has 30 As, 15 In, 15 Ga, N and 3 F in all, on 1.46 nm², which makes 0.69 of the added species per nm². The alloy is modelled as ordered, with alternate cube planes of In and Ga, so that the two alternate along the face's chains.", "definition": "A binding energy is the energy that takes one electron out of that atom's core shell, with the other electrons relaxed and the nuclei held, as in the main line of an X-ray photoelectron spectrum (XPS). It counts from the clean face's vacuum level, with the substrate's own lines held where they are on the clean face, as spectra are aligned in practice. A measured spectrum counts from the sample's Fermi level, and so lies several eV lower, so it's the distances between the lines here, the substrate's included, that compare with one. A shift is this line less the other, so that a positive one is a higher binding energy. Its initial-state part is the change in the depth of the shell's Kohn–Sham level without a hole, and its final-state part is the rest, which is negative where the hole is better screened. Satellites, multiplets and vibrations are left out.", "method": "Plane-wave PAW DFT in VASP 6.6.1, in r²SCAN, HSE06 and PBEsol, all on that one structure, with a cutoff of 450 eV, real-space projectors, Gaussian smearing of 0.05 eV, a shifted 2×2 mesh, and the Coulomb kernel cut off across the vacuum. The PAW files are As_GW, In_d, Ga_d, N_GW and F. Each energy is the difference of two self-consistent total energies, with and without the hole (ΔSCF). The hole is spherical and has no spin, and the rest of the core is frozen. The runs have no spin. The electron leaves the slab. Our own classical correction turns the thin slab, with a hole in every cell, into a thick solid with one hole. It treats the hole as a charge in a layered dielectric (after Komsa and Pasquarello, Phys. Rev. Lett. 110, 095505, 2013), whose permittivity is the slab's own answer to a field in r²SCAN. With a hole the bands' fillings are held, with few or no empty bands, so VASP's warnings of too few bands and of their order are expected. The energy is minimised until a step gains under 3 meV, or for at most 16 steps (twice, if those still gain over 30), in PBEsol from the ground state's orbitals, and then in each other functional from the last one's. That aims at the state which grows out of the ground state, though where the hole pulls an empty level down, electrons can drift into it. HSE06 took one point of that mesh, plus r²SCAN's change from there to the whole mesh. Charges are Bader's, from critic2, and count the hole's own. They're only a rough guide to a shift, since a hole makes its atom's basin swell, and the border between two atoms of one element moves easily. So a species' gain of Bader electrons overstates what the hole draws from the slab, most of all where its atom is bonded to the surface. A bond here is a distance within about 0.4 Å of the sum of two covalent radii.", "scale": "The calculation gives only differences, so each functional is made to match one measured line of each element, which no shift depends on: F 1s at 694.31 eV in HF gas (as given by Beach, 1985); N 1s at 405.52 eV in NH3 gas (as given by Jana and Herbert, 2023); Ga 2p3/2 at 1116.4 eV from the Fermi level in gallium (as given by the X-Ray Data Booklet), with HSE06 made to match r²SCAN on GaMe3 gas instead; As 3d5/2 at 41.7 eV from the Fermi level in arsenic (as given by the X-Ray Data Booklet), with HSE06 made to match r²SCAN on AsH3 gas instead; In 3d5/2 at 443.9 eV from the Fermi level in indium (as given by the X-Ray Data Booklet), with HSE06 made to match r²SCAN on InMe3 gas instead. ", "known_errors": "Our lab check was on bare and ended faces of Si, Ge, diamond and SiC, small organic molecules on Si and Ge, and bare III–V faces. r²SCAN missed 31 measured shifts between two lines of one element in one sample by 0.12 eV on average, or 25% of their mean size (HSE06 by 0.12 eV and PBEsol by 0.14 eV), and by 0.6 at most, and had the right sign in 24 of the 25 of 0.2 eV or more. It missed 6 distances between lines of unlike elements by 0.17 eV on average, or 0.06% (HSE06 by 0.16 eV and PBEsol by 0.24 eV), and by 0.3 at most. In a change of those from one species or surface to another it missed by 0.23 eV, or 25% of the changes' mean size. That met our own marks. It had no case like this one, with such a species on this sort of substrate, so these values' errors may be larger. The scale of Ga, As and In is set in a metallic crystal, and carries over to other materials less well. On such scales r²SCAN's binding energies of gases were off from measurements by -0.1 to +0.1 eV for Sn, -1.2 to -0.3 eV for Ti, -1.1 to -0.3 eV for Cr, +0.3 to +0.4 eV for Fe and +0.2 to +0.9 eV for Co (at most 0.3%), and no other element was tested. A distance between such a line and another element's has that error too, and shifts between like compounds should be surer. On the molecules by which we chose the PAW files, r²SCAN's shifts differed on average from those of all-electron PySCF, whose whole core relaxes, by 0.03 eV for F (3%; 8 molecules; 0.01 eV in the final-state part alone), 0.04 eV for N (1%; 8 molecules; 0.02 eV in the final-state part alone), 0.04 eV for Ga (2%; 4 molecules; 0.29 eV in the final-state part alone), 0.07 eV for As (3%; 3 molecules; 0.03 eV in the final-state part alone) and 0.04 eV for In (2%; 3 molecules; 0.08 eV in the final-state part alone). In tests on a few insulators and semiconductors, a line moved by 0.03 eV on average and 0.16 at most with the holes twice as far apart, at the same coverage (21 holes, in PBEsol); by 0.03 eV on average and 0.10 at most with a thicker slab (9 holes, in PBEsol); by 0.01 eV on average and 0.08 at most with a finer k-mesh (15 holes, in PBEsol); by 0.03 eV on average and 0.13 at most with a cutoff of 600 eV and exact projectors (9 holes, in r²SCAN). Between our thin slabs of one compound, the distance of the substrate's own lines from each other varies by up to about 0.4 eV (0.7 in SrTiO₃). No shift of a surface species from a free molecule was checked against measurements, and such a one also has the error of the face's vacuum level. The lines are for this coverage, and include the field of the species in the other cells. In three PBEsol tests outside metals, a quarter of the coverage moved a line by 0.14 to 0.37 eV, or 14 to 27% of the species' change to the vacuum level. A line also depends on its structure: bonds 0.02 Å shorter moved one molecule's Hf 4f by 0.22 eV.", "substrate": {"about": "Its own lines are of a hole on one atom near the clean slab's middle, which is only 4 Å under its outermost atoms, moved by their initial-state shifts to the mean of that element's atoms there.", "binding_energy_eV": {"In 3d5/2": {"r²SCAN": 449.01, "HSE06": 448.97, "PBEsol": 448.91}, "Ga 2p3/2": {"r²SCAN": 1121.79, "HSE06": 1121.81, "PBEsol": 1121.62}, "As 3d5/2": {"r²SCAN": 45.48, "HSE06": 45.52, "PBEsol": 45.56}}, "electronic_permittivity_in_the_slab's_middle_in_r²SCAN": 12.3, "change_of_the_vacuum_level_from_the_clean_face's_in_r²SCAN_eV": 0.43}, "lines": [{"line": "F 1s", "atom": "F1", "which_is": "F, bonded to Ga and In of the surface", "atoms_like_it_with_itself": 1, "bond_lengths_ang": {"surface Ga": [1.88], "surface In": [2.26]}, "height_over_the_clean_face's_outermost_heavy_atom_ang": -1.2, "binding_energy_eV": {"r²SCAN": 689.29, "HSE06": 689.14, "PBEsol": 689.17}, "shifts": [{"from": "free NF3's F bonded to N", "eV": {"r²SCAN": -5.51, "HSE06": -5.71, "PBEsol": -5.6}, "initial-state_part_in_r²SCAN_eV": -2.59, "final-state_part_in_r²SCAN_eV": -2.92}], "in_r²SCAN": {"bader_charge_without_and_with_the_hole_e": [-0.79, -0.06], "species'_gain_of_bader_electrons_with_the_hole": 0.24, "correction_for_the_hole's_images_already_included_eV": 1.95}}, {"line": "N 1s", "atom": "N2", "which_is": "N in F2N, bonded to 2 F, and to As of the surface", "atoms_like_it_with_itself": 1, "bond_lengths_ang": {"F": [1.41, 1.44], "surface As": [2.01]}, "height_over_the_clean_face's_outermost_heavy_atom_ang": 1.6, "doubt": "Its energy was slow to settle, probably as electrons drifted into a level that the hole pulls down. So every functional's value may include some or all of that transfer, and a measured line may be split, or lie higher. ", "binding_energy_eV": {"r²SCAN": 406.67, "HSE06": 406.93, "PBEsol": 406.62}, "shifts": [{"from": "free NF3's N bonded to 3 F", "eV": {"r²SCAN": -7.54, "HSE06": -7.59, "PBEsol": -7.51}, "initial-state_part_in_r²SCAN_eV": -3.75, "final-state_part_in_r²SCAN_eV": -3.79}], "in_r²SCAN": {"bader_charge_without_and_with_the_hole_e": [0.18, 0.05], "species'_gain_of_bader_electrons_with_the_hole": 0.62, "correction_for_the_hole's_images_already_included_eV": 2.19}}, {"line": "F 1s", "atom": "F3", "which_is": "F in F2N, bonded to N", "atoms_like_it_with_itself": 2, "bond_lengths_ang": {"N": [1.41]}, "height_over_the_clean_face's_outermost_heavy_atom_ang": 3.0, "doubt": "Its energy was slow to settle, probably as electrons drifted into a level that the hole pulls down. So every functional's value may include some or all of that transfer, and a measured line may be split, or lie higher. ", "binding_energy_eV": {"r²SCAN": 690.46, "HSE06": 690.46, "PBEsol": 690.46}, "shifts": [{"from": "free NF3's F bonded to N", "eV": {"r²SCAN": -4.34, "HSE06": -4.4, "PBEsol": -4.32}, "initial-state_part_in_r²SCAN_eV": -1.6, "final-state_part_in_r²SCAN_eV": -2.74}], "in_r²SCAN": {"bader_charge_without_and_with_the_hole_e": [-0.35, 0.16], "species'_gain_of_bader_electrons_with_the_hole": 0.48, "range_of_the_like_atoms'_initial-state_shifts_from_this_one_eV": [0.0, 0.06], "correction_for_the_hole's_images_already_included_eV": 2.39}}, {"line": "Ga 2p3/2", "atom": "Ga4", "which_is": "surface Ga bonded to 3 As, and to F of the species", "atoms_like_it_with_itself": 1, "bond_lengths_ang": {"As": [2.41, 2.44, 2.46], "species F": [1.88]}, "height_over_the_clean_face's_outermost_heavy_atom_ang": -2.7, "binding_energy_eV": {"r²SCAN": 1122.09, "HSE06": 1122.13, "PBEsol": 1121.87}, "shifts": [{"from": "the substrate's own line", "eV": {"r²SCAN": 0.3, "HSE06": 0.32, "PBEsol": 0.25}, "initial-state_part_in_r²SCAN_eV": -0.04, "final-state_part_in_r²SCAN_eV": 0.34}], "in_r²SCAN": {"bader_charge_without_and_with_the_hole_e": [1.02, 0.99], "correction_for_the_hole's_images_already_included_eV": 1.89}}, {"line": "As 3d5/2", "atom": "As5", "which_is": "surface As bonded to Ga and In, and to N of the species", "atoms_like_it_with_itself": 1, "bond_lengths_ang": {"Ga": [2.45], "In": [2.68], "species N": [2.01]}, "height_over_the_clean_face's_outermost_heavy_atom_ang": 1.2, "binding_energy_eV": {"r²SCAN": 46.03, "HSE06": 46.15, "PBEsol": 46.06}, "shifts": [{"from": "the substrate's own line", "eV": {"r²SCAN": 0.55, "HSE06": 0.62, "PBEsol": 0.49}, "initial-state_part_in_r²SCAN_eV": 0.18, "final-state_part_in_r²SCAN_eV": 0.37}], "in_r²SCAN": {"bader_charge_without_and_with_the_hole_e": [0.03, -0.05], "correction_for_the_hole's_images_already_included_eV": 2.09}}, {"line": "In 3d5/2", "atom": "In6", "which_is": "surface In bonded to 3 As, and to F of the species", "atoms_like_it_with_itself": 1, "bond_lengths_ang": {"As": [2.64, 2.67, 2.68], "species F": [2.26]}, "height_over_the_clean_face's_outermost_heavy_atom_ang": -0.4, "binding_energy_eV": {"r²SCAN": 449.34, "HSE06": 449.33, "PBEsol": 449.21}, "shifts": [{"from": "the substrate's own line", "eV": {"r²SCAN": 0.33, "HSE06": 0.36, "PBEsol": 0.3}, "initial-state_part_in_r²SCAN_eV": 0.04, "final-state_part_in_r²SCAN_eV": 0.29}], "in_r²SCAN": {"bader_charge_without_and_with_the_hole_e": [0.97, 1.08], "correction_for_the_hole's_images_already_included_eV": 1.98}}], "agreement_of_the_functionals": {"shifts_whose_sign_they_agree_on": 6, "shifts_whose_sign_they_disagree_on": 0, "their_mean_span": "0.10 eV, or 3% of the shifts' mean size"}, "clean_face's_top_atoms'_binding_energies_in_r²SCAN_eV": ["As bonded to Ga and 2 In, 0.0 Å deep: 45.30", "In bonded to 3 As, 0.7 Å deep: 449.34", "Ga bonded to 3 As, 0.8 Å deep: 1121.99", "As bonded to 2 Ga and In, 0.2 Å deep: 45.30"], "structure": {"about": "In Å, with z along the outward normal. The atoms with lines are numbered, and the rest of the species and the slab's nearest atoms follow.", "cell_ang": [[10.16, 0.0, 0.0], [-0.061, 14.347, 0.0], [0.0, 0.0, 22.0]], "atoms": ["F1 0.00 0.00 0.00", "N2 -0.91 0.35 2.89", "F3 -1.21 0.50 4.26", "Ga4 0.40 1.17 -1.42", "As5 -1.85 -1.35 2.40", "In6 0.17 -2.10 0.81", "F 0.48 -0.01 2.95", "As 2.81 1.18 -1.28", "As -0.58 -0.12 -3.25", "Ga -3.20 -0.12 0.77", "As -0.58 3.39 -1.03", "As -0.70 -3.55 -1.21", "As 2.78 -2.41 1.26"]}, "run_times": ["the ground state of a slab in VASP, in PBEsol and then r²SCAN, with its answer to a field (64 atoms): 767 s on 16 vCPUs (AMD EPYC).", "the ground state of a slab in VASP, in PBEsol and then r²SCAN and then HSE06 (64 atoms): 908 s on 16 vCPUs (Intel Xeon).", "a core hole of a slab in VASP, in PBEsol and then r²SCAN, 6 runs (64 atoms): 351 to 798 s each on 16 vCPUs (AMD EPYC, Intel Xeon).", "a core hole of a slab in VASP, in PBEsol and then r²SCAN and then HSE06, 6 runs (64 atoms): 828 to 1,268 s each on 16 vCPUs (AMD EPYC, Intel Xeon)."]}